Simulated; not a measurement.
{"formula": "BiMnO(PO4)", "space_group": "P2_1/c", "property": "surface energy and band edges", "of": {"face": "(0 1 1)", "termination": "2 O (out of 3 O), with O (out of 3 O) at 0.95 Å and P at 1.29 Å beneath it as cut"}, "method": {"name": "r²SCAN+U (U = 1.7 eV on Mn) on a slab", "program": "dft"}, "notes": ["The cut isn't flat, but goes round some atoms.", "The cut breaks 8.3 Mn–O (2.10 to 2.26 Å) and 5.6 Bi–O (2.36 to 2.46 Å) bonds per nm², for the two new faces together.", "With a U, the d or f electrons at a face may have several states, and no other was sought.", "The slab is bare and stoichiometric. A learned potential (PET-OMat) chose its cut and starting positions, from which r²SCAN+U relaxed it.", "The values leave out spin–orbit coupling.", "The remaining notes are on the crystal's structure and ground state.", "In our tests on oxides of divalent Mn or Ni, the gap in r²SCAN with a U was mostly too narrow, by up to 1.8 eV.", "With spin–orbit coupling a gap in r²SCAN+U is usually too narrow, so it needn't be nearer the real one than the gap without.", "r²SCAN+U can choose the wrong magnetic order, or give one to a crystal that really has none."], "caution": "Some of these results are doubtful; see the notes after them.", "structure": {"cell": {"a": 5.37, "b": 11.371, "c": 7.634, "beta": 112.29}, "sites": [["Bi", "4e", 0.0643, 0.0969, 0.1861], ["Mn", "4e", 0.4432, 0.0896, 0.8119], ["P", "4e", 0.1867, 0.6501, 0.9795], ["O", "4e", 0.1198, 0.172, 0.5991], ["O", "4e", 0.2347, 0.0232, 0.9852], ["O", "4e", 0.27, 0.5783, 0.838], ["O", "4e", 0.2709, 0.5823, 0.1677], ["O", "4e", 0.3179, 0.727, 0.5078]], "relaxed_in": "r²SCAN+U (U = 1.7 eV on Mn)", "starting_structure": "a measured one from the Crystallography Open Database", "slab": {"atoms": 128, "thickness_A": 12.0, "surface_cell": {"a": 10.74, "b": 13.7, "gamma": 102.2}}}, "values": {"surface_energy_J_per_m2": null, "ionisation_energy_eV": null, "electron_affinity_eV": null}, "ground_state": {"method": "r²SCAN+U", "program": "dft", "energy_above_hull_meV_per_atom": 0, "magnetic_order": "antiferromagnetic"}, "notes_on_the_results": {"notes": ["More than 3.5 Å below the face, neighbouring atoms move 0.5 Å against each other as the slab relaxes, so it may no longer be a piece of this crystal. So its figures are unreliable, and none is given as a value.", "The remaining notes are on the crystal's structure and ground state.", "The ground state's band edges weren't searched for again with spin–orbit coupling, so its gap with that may be too wide."], "on_the_method": {"known_error": "None applies, since it gives no value."}}, "run_times": {"this_property": ["The learned potential PET-OMat, first guess at the structure, which DFT may not use (64 atoms): 12 s on 4 vCPUs (Intel Xeon).", "The learned potential PET-OMat, screening and relaxations of candidate slabs, 5 runs: from 12 s (at most 96 atoms) to 33 min (at most 200 atoms, 12 faces) on 16 vCPUs (AMD EPYC), summing to 48 min.", "r²SCAN+U relaxation in a fixed cell, 4 runs (spin-polarised, cell with vacuum): from 70 s (64 atoms, 6 k-points, 8 steps) to 7.5 min (128 atoms, 4 k-points, 12 steps) on 16 vCPUs (AMD EPYC), summing to 19 min.", "r²SCAN+U relaxation in a fixed cell (256 atoms, 4 k-points, spin-polarised, cell with vacuum, 6 steps): 5.7 min on 32 vCPUs (AMD EPYC).", "r²SCAN+U single point, 10 runs (spin-polarised): from 20 s (64 atoms, 18 k-points) to 5.6 min (256 atoms, 4 k-points, cell with vacuum) on 16 vCPUs (AMD EPYC), summing to 18 min.", "r²SCAN+U single point with band energies, 4 runs (spin-polarised): from 19 s (64 atoms, 12 k-points, bands at 1 k-point) to 18 min (256 atoms, 4 k-points, bands at 14 k-points, cell with vacuum) on 16 vCPUs (AMD EPYC), summing to 25 min.", "HSE06 single point with band energies (64 atoms, 6 k-points, bands at 2 k-points, spin-polarised): 77 s on 32 vCPUs (AMD EPYC).", "HSE06 single point, 2 runs (spin-polarised, cell with vacuum): 2.8 min (64 atoms, 4 k-points) and 18 min (192 atoms, 2 k-points) on 16 vCPUs (AMD EPYC).", "Together these used 39 vCPU-hours.", "These runs were for 3 cuts of its faces together."]}}